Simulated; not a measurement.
{"title": "A matched pair for the selective deposition of HfO₂: HfCp(NMe₂)₃, with Si(nBu)(OH)₃ as the inhibitor, on W(110) and on Si₃N₄", "precursor": "HfCp(NMe₂)₃ [(cyclopentadienyl)tris(dimethylamido)hafnium]", "inhibitor": "Si(nBu)(OH)₃ [butyltrihydroxysilane]", "co-reactant": "H₂O [water]", "series": ["Selective deposition: each precursor, after Si(nBu)(OH)₃ [butyltrihydroxysilane], on two surfaces. The first is bare W(110), and the second is amorphous Si₃N₄ with 4.3 NH₂ and 4.3 NH per nm²", "Selective deposition: HfCp(NMe₂)₃ [(cyclopentadienyl)tris(dimethylamido)hafnium], after each inhibitor, on two surfaces. The first is bare W(110), and the second is amorphous Si₃N₄ with 4.3 NH₂ and 4.3 NH per nm²"], "method": "Plane-wave PAW DFT, on periodic slabs. Learned potentials quenched any glass and proposed the poses and paths, and r²SCAN+rVV10 refined the lowest, so it gives the structures, bond lengths and charges. The other functionals' energies are single points on those structures, with hybrids only where the slab has a gap. A lower pose or path may exist, and only a few sorts of first reaction were searched. On a layer those were up to three sorts at what is left of the surface, and one attack on the inhibitor.", "known_errors": "Such calculations failed our test of whether they predict a measured selectivity. A kinetic rule, which we fixed beforehand, turned their energies into a call of growth on one surface, on the other, or with no selectivity. It was right for 22 of 50 published cases (44%), where always saying “no selectivity” is right for 25. Of the 25 selective cases it got 6 and had 3 backwards, and it called 9 of the other 25 selective. Where all the functionals agreed it was right for 19 of 38. On 24 further cases it got 11, as does that same guess. This tests the slabs, the energies and that rule together, and says nothing of any one energy's accuracy. The simpler comparisons of rates that are given here weren't tested themselves, and neither they nor the methods' agreement should be read as a forecast of whether or where a film grows. Each surface is one small, ideal patch, which is taken to stay as it is. A rate is that of the most reactive site that was found, however scarce, so a face with few such sites can seem as reactive as one with many. Steps, grain boundaries, dirt, later reactions, the precursor's decomposition in the gas and the growth of nuclei are left out, so a ratio of first steps' rates isn't a film's selectivity. This method's transition states missed our check against measurements: r²SCAN+rVV10 put 18 of 19, mostly of small molecules on silicon and metals, lower against the gas than experiments do, and was off by 0.38 eV on average (76% of their mean size, or 3.7 decades in a rate at 250 °C), and rev-vdW-DF2 by 0.30 eV (59%). A second check judged r²SCAN+rVV10's mean errors by pass marks that we fixed beforehand. Its measurements are mostly of small molecules, and its desorptions mostly of weakly bound ones, near 200 K. The 55 free-energy barriers to desorption from metals were 22% off, mostly too high, which passes, but is no better than guessing one value for all (rev-vdW-DF2 was 30% off, mostly too low, and misses). Without Au and Ag r²SCAN+rVV10's error is 32%, which would miss. The 31 on bare oxides and graphite were 18% off, which passes (rev-vdW-DF2 was 29% off, and misses). The 20 prefactors of desorption were 1.5 decades off, mostly too high, which only just passes, but is no better than guessing one value for all. The 16 free-energy barriers to a first reaction on metals were 26% off, mostly too low, which misses (rev-vdW-DF2 was 26% off, mostly too low, and misses). The 14 free-energy barriers to a layer's decomposition on metals were 51% off, mostly too high, which misses, and is no better than guessing one value for all (rev-vdW-DF2 was 50% off, and misses). The worst was four times too high, in a perfect layer that left its fragments no free site, and 3 more layers gave no value. The 10 chances that a precursor reacts at a collision were 4.2 decades off, too high in 8, which misses, and is no better than guessing one value for all (rev-vdW-DF2 was 4.0 decades off, too high in 8, and misses). About half of those references are our estimates from the dose that saturates a face, whereas the calculation is for its best site. The 12 chances that H₂ or CH₄ reacts at a collision with a metal were 1.6 decades off, too high in 12, which passes (rev-vdW-DF2 was 1.0 decades off, too high in 10, and passes). The 43 full layers' densities were 27% off, which misses. On metals the outcome was right for 42 of 43 molecules that react on heating, and 18 of 27 that leave whole, which misses. Another 5 of its slowest cases hadn't ended. No rate was checked for a precursor of Mo, Ru or Hf, on a native oxide, or for any precursor on a layer. The Si₃N₄ slab isn't in its lowest form. The values here count from the slab as it was prepared, unless they say otherwise.", "definitions": "Energies are electronic ones, in eV, with no zero-point term. A binding energy, a top and a reaction energy count from the surface and the molecule apart, and are negative where they lie lower. A reaction's top is its highest saddle, or what stands in for one, and its products may lie higher still. Its barrier is that top above the whole molecule's bound state, as it's given. No barrier was searched between that state and the gas or a path's start, so the desorption barrier is taken as the binding's size. A reaction's values are those of the site where its path was followed, and its product may lie lower at another. A table of the fastest reaction's rates takes each method's own fastest at each temperature. But on a layer each reaction's way in from the gas was followed too, and gives the top where it's the harder step. A layer's loss counts from the intact layer, with any co-reactant apart. It's that of one of the better-held molecules, so a weaker one may go sooner, and the last ones later. A method that has no value for it is given r²SCAN+rVV10's in the fates. Those and the uptakes are a freshly dosed layer's, before any co-reactant. A star marks what is bound to the surface, and ·H a molecule or ligand that has taken up a hydrogen.", "rates": {"about": "Rates are by transition-state theory, from each named method's energies on r²SCAN+rVV10's structures, with a value for each temperature. The spread is the range of the methods' logarithms. rev-vdW-DF2 and optB88-vdW are close kin, so their agreement shows little. Gases are ideal, with their translation, rigid rotation, symmetry number and spin. Calculated vibrations are r²SCAN+rVV10's harmonic ones, of the whole molecule and of the surface's light atoms that it engages. A small imaginary one counts as real, and any under 50 cm⁻¹ is raised to that. Estimated vibrations come from a rule of ours, which turns a gas's rigid motions into soft vibrations and is fitted to calculated ones, so their prefactors are only typical ones. On 919 calculated states, most of them outside that fit, it misses the free energy's thermal part by 12% on average (about 13-fold in a rate at 280 °C), and by far more with bulky ligands, so it's shifted to match a like calculated state where there is one. For a bulky precursor that is bonded or reacting on an insulator's layer, that shift instead comes from fits of ours to how tightly its structure is held, made on about 4,000 calculated states. With each face left out in turn, they miss those states' thermal part by 5% on average (about threefold in a rate at 250 °C). They're less sure in the most crowded states, and at a top that is no saddle. On a conductor's layer the same fits are used, and are less sure, since they were made on insulators. They're corrected there by half of their mean miss on the clean face, for that precursor or else for others. Every site is taken to cover 0.2 nm², to match the calculated one, to ignore its neighbours and to trap each molecule that strikes it while it's empty. Desorption follows from that by detailed balance. “At once” marks a constant over kT/h, about 10¹³ s⁻¹, where this theory fails and no spread is given. A reaction's rate is how fast an unreacted site is converted for good, if that were its only reaction. A product can fall back until its by-product leaves, or until a further step uses it up, which is assumed to take a second. Only the time that a site spends unreacted is counted, so a rate can exceed that step's. A layer's group that leaves as a molecule counts as lost only once it's in the gas. An H atom that splits off an arriving molecule on a metal is assumed not to return. The rate includes the wait for a molecule, so it can't exceed the collisions, and methods that all reach that limit may still differ on the barrier. Tunnelling, other conformers and a weakly bound molecule's free gliding are left out, so the spread isn't the whole error. These are single steps on an ideal face, and not rates of growth.", "celsius": [150, 250, 350], "pressures_Pa": {"precursor": 10, "inhibitor": 100, "co-reactant": 100}}, "surfaces": {"W(110)": {"is": "bare W(110)", "work_function_eV": {"r²SCAN+rVV10": 4.99}}, "Si₃N₄": {"is": "amorphous Si₃N₄ with 4.3 NH₂ and 4.3 NH per nm²", "note": "This is one patch of 1.2 nm² of one glass, whose sites differ from each other and from other patches'. Its top has tetrahedra that share an edge, which may be unusually reactive.", "slab's_band_edges_from_the_vacuum_eV": {"r²SCAN+rVV10": {"highest_filled": -4.53, "lowest_empty": -0.76}, "HSE06-D3(BJ)": {"highest_filled": -5.15, "lowest_empty": -0.75}}}}, "precursor_on_the_clean_surfaces": {"W(110)": {"cell": "1.13 nm², 64 atoms before the gas, 3×3 k-points and 510 eV", "doubts": ["Some of these results are doubtful; see the notes after them."], "whole_molecule": {"held_by": "3 bonds between its Hf and the face's W, 7 bonds between its C and the face's W and 2 bonds between its N and the face's W", "shortest_distances_Å": {"its Hf to the face's W": 2.91, "its C to the face's W": 2.22, "its N to the face's W": 2.3}, "its_most_stretched_bond": "Hf–C, by 90%", "bader_charge_of_the_bound_molecule_e": -1.34, "binding_energy_eV": {"r²SCAN+rVV10": -4.46, "rev-vdW-DF2": -3.85, "optB88-vdW": -3.6, "spread": "0.86 eV (19%)"}, "vibrations": "calculated", "desorption": {"log10_prefactor_per_second_at_250_C": 22.3, "log10_rate_constant_per_second": {"r²SCAN+rVV10": [-31.5, -21.2, -14.2], "rev-vdW-DF2": [-24.2, -15.3, -9.3], "optB88-vdW": [-21.2, -12.9, -7.2], "spread": [10.3, 8.3, 7.0]}}}, "fastest_reaction_by_r²SCAN+rVV10_at_250_C": {"equation": "HfCp(NMe₂)₃ → C₁₁H₂₂HfN₃* + H*, by C–H scission", "doubts": ["Its top is the highest structure on the lowest way through all that DFT's search calculated, and may be no true saddle.", "Some of these results are doubtful; see the notes after them."], "sort": "scission of one of its C–H bonds", "lengths_at_its_top_Å": {"C–H, parting": 1.48}, "bader_charge_of_the_gas's_atoms_at_its_end_e": -2.16, "vibrations": "calculated", "log10_prefactor_per_second_at_250_C": 12.9, "notes_on_the_results": {"doubts": ["An approximate top stands in for its transition state, so its rate is rough.", "On its path the molecule comes near its periodic image, so the values include that contact."]}}, "other_reactions": [{"equation": "HfCp(NMe₂)₃ → Hf(C₅H₅)(NMe₂)₂* + NMe₂*", "doubts": ["Some of these results are doubtful; see the notes after them."], "notes_on_the_results": {"doubts": ["On its path the molecule comes near its periodic image, so the values include that contact.", "Its reaction energy is that of a lower form of the product, to which no way was calculated."]}}, {"equation": "HfCp(NMe₂)₃ → Hf(NMe₂)₃* + C₅H₅*", "no_result": "DFT followed it, but its top, its product or its rate was unsound, so its values are left out. As calculated it wasn't clearly faster than those that are given, though it might be."}], "notes_on_the_results": {"doubts": ["The bound molecule comes within 2.2 Å of its periodic image, so its energy includes that contact.", "The bound molecule has a bond far longer than in the gas (Hf–C, by 90%), so it's only loosely called whole. Its binding, and the barriers that count from it, are those of a molecule that has already opened or partly come apart."]}}, "Si₃N₄": {"doubts": ["Some of these results are doubtful; see the notes after them."], "whole_molecule": {"held_by": "1 hydrogen bond between its N and the face's H", "shortest_distances_Å": {"its N to the face's H": 2.15}, "bader_charge_of_the_bound_molecule_e": 0.0, "binding_energy_eV": {"r²SCAN+rVV10": -1.09, "rev-vdW-DF2": -0.96, "optB88-vdW": -1.28, "HSE06-D3(BJ)": -1.22, "ωB97M-V": -1.21, "spread": "0.32 eV (29%)"}, "vibrations": "calculated", "desorption": {"log10_prefactor_per_second_at_250_C": 19.2, "log10_rate_constant_per_second": {"r²SCAN+rVV10": [7.5, 9.8, 11.3], "rev-vdW-DF2": [9.1, 11.1, 12.3], "optB88-vdW": [5.3, 8.0, 9.8], "HSE06-D3(BJ)": [6.1, 8.6, 10.3], "ωB97M-V": [6.1, 8.6, 10.3], "spread": [3.8, 3.1, 2.5]}}}, "fastest_reaction_by_r²SCAN+rVV10_at_250_C": {"equation": "N–H* + HfCp(NMe₂)₃ → N–Hf(C₅H₅)(NMe₂)₂* + HNMe₂", "sort": "exchange of its NMe₂ with the face's N–H", "lengths_at_its_top_Å": {"N–H, parting": 1.25, "H–N, forming": 1.35, "Hf–N, forming": 2.56}, "reaction_energy_with_the_by_product_in_the_gas_eV": {"r²SCAN+rVV10": -0.83, "rev-vdW-DF2": -0.72, "optB88-vdW": -0.96, "HSE06-D3(BJ)": -1.06, "ωB97M-V": -1.0, "spread": "0.34 eV (41%)"}, "desorption_barrier_of_the_by_product_eV": {"r²SCAN+rVV10": 0.34, "rev-vdW-DF2": 0.2, "optB88-vdW": 0.33, "HSE06-D3(BJ)": 0.26, "ωB97M-V": 0.4, "spread": "0.20 eV (59%)"}, "vibrations": "calculated", "log10_prefactor_per_second_at_250_C": 11.1}, "other_reactions": [{"equation": "N–H* + HfCp(NMe₂)₃ → N–Hf(NMe₂)₃* + CpH", "doubts": ["Some of these results are doubtful; see the notes after them."], "r²SCAN+rVV10": {"reaction_energy_with_the_by_product_in_the_gas_eV": -0.12}, "notes_on_the_results": {"doubts": ["On its path the molecule comes near its periodic image, so the values include that contact."]}}, {"equation": "HfCp(NMe₂)₃ → HfC₁₁H₂₃N₃*, with new covalent bonds", "no_result": "DFT followed it, but its top, its product or its rate was unsound, so its values are left out. As calculated it wasn't clearly faster than those that are given, though it might be."}], "notes_on_the_results": {"doubts": ["The search for poses also met a reacted state at about -1.5 eV in r²SCAN+rVV10, below the bound molecule and every product on the surface that is given. No path to it is given, so the molecule may be held more firmly than these values and rates suggest."]}}}, "inhibitor_on_the_clean_surfaces": {"W(110)": {"cell": "1.13 nm², 64 atoms before the gas, 3×3 k-points and 540 eV", "doubts": ["Some of these results are doubtful; see the notes after them."], "whole_molecule": {"held_by": "2 bonds between its Si and the face's W and 4 bonds between its O and the face's W", "shortest_distances_Å": {"its Si to the face's W": 2.6, "its O to the face's W": 2.17}, "its_most_stretched_bond": "Si–O, by 23%", "bader_charge_of_the_bound_molecule_e": -0.86, "binding_energy_eV": {"r²SCAN+rVV10": -2.2, "rev-vdW-DF2": -1.84, "optB88-vdW": -1.8, "spread": "0.40 eV (18%)"}, "vibrations": "calculated", "desorption": {"log10_prefactor_per_second_at_250_C": 20.8, "log10_rate_constant_per_second": {"r²SCAN+rVV10": [-4.9, 0.0, 3.4], "rev-vdW-DF2": [-0.6, 3.6, 6.3], "optB88-vdW": [-0.1, 3.9, 6.6], "spread": [4.8, 3.9, 3.2]}}}, "fastest_reaction_by_r²SCAN+rVV10_at_250_C": {"equation": "Si(nBu)(OH)₃ → C₄H₁₁O₃Si* + H*, by O–H scission", "doubts": ["Some of these results are doubtful; see the notes after them."], "sort": "scission of its O–H bond", "lengths_at_its_top_Å": {"O–H, parting": 1.2}, "bader_charge_of_the_gas's_atoms_at_its_end_e": -1.19, "reaction_energy_eV": {"r²SCAN+rVV10": -3.48, "rev-vdW-DF2": -3.02, "optB88-vdW": -3.1, "spread": "0.46 eV (13%)"}, "vibrations": "calculated and estimated", "log10_prefactor_per_second_at_250_C": 13.4, "notes_on_the_results": {"doubts": ["Its reaction energy is that of a lower form of the product, to which no way was calculated."]}}, "other_reactions": [{"equation": "Si(nBu)(OH)₃ → Si(nBu)(OH)₂* + OH*", "doubts": ["Some of these results are doubtful; see the notes after them."], "r²SCAN+rVV10": {"reaction_energy_eV": -2.78}, "notes_on_the_results": {"doubts": ["Its reaction energy is that of a lower form of the product, to which no way was calculated."]}}, {"equation": "Si(nBu)(OH)₃ → C₄H₁₁O₃Si* + H*, by C–H scission", "doubts": ["Some of these results are doubtful; see the notes after them."], "r²SCAN+rVV10": {"reaction_energy_eV": -2.39}, "notes_on_the_results": {"doubts": ["On its path the molecule comes near its periodic image, so the values include that contact.", "Its reaction energy is that of a lower form of the product, to which no way was calculated."]}}], "notes_on_the_results": {"doubts": ["The bound molecule has a bond far longer than in the gas (Si–O, by 23%), so it's only loosely called whole."]}}, "Si₃N₄": {"whole_molecule": {"held_by": "2 hydrogen bonds between its H and the face's N and 1 hydrogen bond between its O and the face's H", "shortest_distances_Å": {"its H to the face's N": 1.81, "its O to the face's H": 2.09}, "its_most_stretched_bond": "O–H, by 4%", "bader_charge_of_the_bound_molecule_e": -0.1, "binding_energy_eV": {"r²SCAN+rVV10": -1.44, "rev-vdW-DF2": -1.32, "optB88-vdW": -1.54, "HSE06-D3(BJ)": -1.54, "ωB97M-V": -1.42, "spread": "0.22 eV (15%)"}, "vibrations": "calculated", "desorption": {"log10_prefactor_per_second_at_250_C": 20.2, "log10_rate_constant_per_second": {"r²SCAN+rVV10": [4.1, 7.2, 9.3], "rev-vdW-DF2": [5.7, 8.4, 10.3], "optB88-vdW": [3.0, 6.3, 8.5], "HSE06-D3(BJ)": [3.0, 6.3, 8.5], "ωB97M-V": [4.5, 7.5, 9.5], "spread": [2.7, 2.1, 1.8]}}}, "fastest_reaction_by_r²SCAN+rVV10_at_250_C": {"equation": "Si(nBu)(OH)₃ → C₄H₁₁O₃Si* + H*, by O–H scission, opening one of the face's Si–N bonds", "doubts": ["Some of these results are doubtful; see the notes after them."], "sort": "scission of its O–H bond", "lengths_at_its_top_Å": {"O–H, parting": 2.13, "N–Si, parting": 1.9, "H–N, forming": 1.02, "O–Si, forming": 2.43}, "bader_charge_of_the_gas's_atoms_at_its_end_e": -0.56, "reaction_energy_eV": {"r²SCAN+rVV10": -2.11, "rev-vdW-DF2": -1.93, "optB88-vdW": -2.19, "HSE06-D3(BJ)": -2.11, "ωB97M-V": -2.06, "spread": "0.26 eV (12%)"}, "vibrations": "calculated", "log10_prefactor_per_second_at_250_C": 12.3, "notes_on_the_results": {"doubts": ["On its path the molecule comes near its periodic image, so the values include that contact.", "Its reaction energy is that of a lower form of the product, to which no way was calculated."]}}, "other_reactions": [{"equation": "NH₂* + Si(nBu)(OH)₃ → C₄H₁₁O₃Si* + NH₃"}, {"equation": "N–H* + Si(nBu)(OH)₃ → N–Si(nBu)(OH)₂* + H₂O"}]}}, "inhibitor_layers": {"W(110)": {"form": "a layer of SiC₄H₁₁O₃ from Si(nBu)(OH)₃, held by O–W bonds (Si(nBu)(OH)₃ → SiC₄H₁₁O₃* + ½ H₂)", "doubts": ["Some of these results are doubtful; see the notes after them."], "molecules_in_the_cell": 8, "molecules_per_nm2": 5.4, "height_Å": 8.9, "bonds_to_the_face": {"O–W": {"for_each_molecule": 2.6, "mean_Å": 2.23}}, "share_of_the_face_hidden_from_above": 1.0, "widest_opening_from_above_Å": 0.0, "widest_opening_with_one_missing_Å": 0.2, "energy_of_adding_the_first_eV": {"r²SCAN+rVV10": -2.56, "rev-vdW-DF2": -2.29, "optB88-vdW": -2.44, "spread": "0.27 eV (11%)"}, "loss_by_heat": {"equation": "2 SiC₄H₁₁O₃* → SiC₄H₁₀O₃* + C₄H₁₀ + SiH₂O₃*", "doubts": ["Some of these results are doubtful; see the notes after them."], "reaction_energy_eV": {"r²SCAN+rVV10": -0.2, "rev-vdW-DF2": -0.32, "optB88-vdW": -0.28, "spread": "0.12 eV (60%)"}, "vibrations": "calculated and estimated", "log10_rate_of_crossing_its_top_per_molecule_per_second": {"r²SCAN+rVV10": [-12.7, -7.6, -4.1], "rev-vdW-DF2": [-11.4, -6.6, -3.3], "optB88-vdW": [-13.1, -8.0, -4.4], "spread": [1.7, 1.4, 1.1]}, "notes_on_the_results": {"doubts": ["Bonds other than its own changed too, and the energies include that.", "In 2 SiC₄H₁₁O₃* → SiC₄H₁₀O₃* + C₄H₁₀ + SiH₂O₃* nothing was followed to the gas. Its products lie where the path ended, which may be far above their lowest places. So the molecule may decompose nearly as fast as it crosses that top."]}}, "notes_on_the_results": {"doubts": ["The program warned of the cell with 8 molecules (density in vacuum).", "The program warned of the cell with 9 molecules (density in vacuum)."]}}, "Si₃N₄": {"form": "a layer of SiC₄H₁₁O₃ from Si(nBu)(OH)₃, held by O–Si bonds, in place of some of the face's NH₂ (Si(nBu)(OH)₃ + NH₂* → SiC₄H₁₁O₃* + NH₃)", "molecules_in_the_cell": 4, "molecules_per_nm2": 3.4, "height_Å": 6.3, "bonds_to_the_face": {"O–Si": {"for_each_molecule": 1.0, "mean_Å": 1.63}}, "hydrogen_bonds": {"the face's N–H to its O": {"for_each_molecule": 0.8, "mean_Å": 2.15}, "its O–H to the face's N": {"for_each_molecule": 0.8, "mean_Å": 1.95}}, "share_of_the_face_hidden_from_above": 0.95, "widest_opening_from_above_Å": 1.1, "widest_opening_with_one_missing_Å": 4.2, "face's_protons_left_in_the_cell": {"N–H": 7}, "energy_of_adding_the_first_eV": {"r²SCAN+rVV10": -1.64, "rev-vdW-DF2": -1.54, "optB88-vdW": -1.74, "HSE06-D3(BJ)": -1.75, "ωB97M-V": -1.65, "spread": "0.21 eV (13%)"}, "loss_by_heat": {"equation": "C₄H₁₁O₃Si* + H* → C₄H₁₀ + H₂O₃Si*", "reaction_energy_with_the_by_product_in_the_gas_eV": {"r²SCAN+rVV10": 0.07, "rev-vdW-DF2": 0.13, "optB88-vdW": 0.28, "HSE06-D3(BJ)": 0.12, "ωB97M-V": 0.04, "spread": "0.24 eV"}, "vibrations": "calculated", "log10_rate_per_molecule_per_second": {"r²SCAN+rVV10": [-22.6, -15.9, -11.4], "rev-vdW-DF2": [-22.8, -16.1, -11.5], "optB88-vdW": [-23.7, -16.9, -12.2], "HSE06-D3(BJ)": [-23.9, -17.0, -12.3], "ωB97M-V": [-24.6, -17.5, -12.7], "spread": [2.0, 1.6, 1.3]}}, "loss_by_H₂O": {"equation": "C₄H₁₁O₃Si* + H₂O → Si(nBu)(OH)₃ + OH*", "reaction_energy_with_the_by_product_in_the_gas_eV": {"r²SCAN+rVV10": 1.29, "rev-vdW-DF2": 1.24, "optB88-vdW": 1.52, "HSE06-D3(BJ)": 1.43, "ωB97M-V": 1.34, "spread": "0.28 eV (22%)"}, "vibrations": "calculated", "log10_rate_per_molecule_per_second": {"r²SCAN+rVV10": [-14.0, -11.2, -9.3], "rev-vdW-DF2": [-14.4, -11.5, -9.5], "optB88-vdW": [-13.9, -11.1, -9.2], "HSE06-D3(BJ)": [-16.3, -13.0, -10.8], "ωB97M-V": [-14.8, -11.9, -9.8], "spread": [2.4, 1.9, 1.6]}}}}, "precursor_on_a_full_layer": {"W(110)": {"cell": "1.48 nm², with 236 atoms in the slab and its layer, 2×2 k-points and a cutoff of 540 eV", "not_searched": ["The clean face's reaction HfCp(NMe₂)₃ → Hf(NMe₂)₃* + C₅H₅* wasn't searched here."], "whole_molecule": {"held_by": "no bond or hydrogen bond, going by distances", "shortest_distances_Å": {"its H to an inhibitor's H": 2.22}, "height_of_its_Hf_above_the_undisturbed_layer's_highest_heavy_atom_Å": 2.8, "bader_charge_of_the_bound_molecule_e": 0.02, "binding_energy_eV": {"r²SCAN+rVV10": -0.55, "rev-vdW-DF2": -0.47, "optB88-vdW": -0.77, "spread": "0.30 eV (55%)"}, "vibrations": "estimated", "desorption": {"log10_rate_constant_per_second": {"r²SCAN+rVV10": ["at once", "at once", "at once"], "rev-vdW-DF2": ["at once", "at once", "at once"], "optB88-vdW": [11.3, 12.8, "at once"]}}}}, "Si₃N₄": {"not_searched": ["The clean face's reaction HfCp(NMe₂)₃ → HfC₁₁H₂₃N₃*, with new covalent bonds wasn't searched here.", "The clean face's reaction N–H* + HfCp(NMe₂)₃ → N–Hf(NMe₂)₃* + CpH wasn't searched here."], "whole_molecule": {"held_by": "no bond or hydrogen bond, going by distances", "shortest_distances_Å": {"its H to an inhibitor's H": 2.13}, "height_of_its_Hf_above_the_undisturbed_layer's_highest_heavy_atom_Å": 1.5, "bader_charge_of_the_bound_molecule_e": 0.03, "binding_energy_eV": {"r²SCAN+rVV10": -0.73, "rev-vdW-DF2": -0.62, "optB88-vdW": -1.04, "HSE06-D3(BJ)": -0.7, "ωB97M-V": -0.9, "spread": "0.42 eV (58%)"}, "vibrations": "estimated", "desorption": {"log10_rate_constant_per_second": {"r²SCAN+rVV10": [11.8, "at once", "at once"], "rev-vdW-DF2": ["at once", "at once", "at once"], "optB88-vdW": [8.1, 10.2, 11.6], "HSE06-D3(BJ)": [12.1, "at once", "at once"], "ωB97M-V": [9.7, 11.6, 12.8]}}}, "fastest_reaction_by_r²SCAN+rVV10_at_250_C": {"equation": "[C₄H₁₀O₃Si]H* + HfCp(NMe₂)₃ → [C₄H₁₀O₃Si]Hf(C₅H₅)(NMe₂)₂* + HNMe₂, where the inhibitor's group is in square brackets", "doubts": ["Some of these results are doubtful; see the notes after them."], "sort": "an attack at the inhibitor's own O–H", "lengths_at_its_top_Å": {"O–H, parting": 1.32, "H–N, forming": 1.13, "Hf–O, forming": 2.96}, "reaction_energy_with_the_by_product_in_the_gas_eV": {"r²SCAN+rVV10": -0.7, "rev-vdW-DF2": -0.41, "optB88-vdW": -0.8, "HSE06-D3(BJ)": -0.6, "ωB97M-V": -0.96, "spread": "0.55 eV (79%)"}, "vibrations": "calculated and estimated", "log10_prefactor_per_second_at_250_C": 9.0, "notes_on_the_results": {"doubts": ["Its saddle wasn't followed down to the reactants and the products."]}}}}, "precursor_on_a_layer_with_one_molecule_missing": {"Si₃N₄": {"not_searched": ["The clean face's reaction HfCp(NMe₂)₃ → HfC₁₁H₂₃N₃*, with new covalent bonds wasn't searched here.", "The clean face's reaction N–H* + HfCp(NMe₂)₃ → N–Hf(NMe₂)₃* + CpH wasn't searched here."], "whole_molecule": {"held_by": "no bond or hydrogen bond, going by distances", "shortest_distances_Å": {"its H to an inhibitor's O": 2.27}, "height_of_its_Hf_above_the_undisturbed_layer's_highest_heavy_atom_Å": -0.1, "bader_charge_of_the_bound_molecule_e": 0.02, "binding_energy_eV": {"r²SCAN+rVV10": -1.13, "rev-vdW-DF2": -1.12, "optB88-vdW": -1.55, "HSE06-D3(BJ)": -1.16, "ωB97M-V": -1.23, "spread": "0.43 eV (38%)"}, "vibrations": "estimated", "desorption": {"log10_prefactor_per_second_at_250_C": 19.1, "log10_rate_constant_per_second": {"r²SCAN+rVV10": [7.0, 9.3, 10.9], "rev-vdW-DF2": [7.1, 9.4, 10.9], "optB88-vdW": [1.9, 5.2, 7.5], "HSE06-D3(BJ)": [6.6, 9.0, 10.6], "ωB97M-V": [5.8, 8.4, 10.1], "spread": [5.2, 4.2, 3.4]}}}, "fastest_reaction_by_r²SCAN+rVV10_at_250_C": {"equation": "[C₄H₁₀O₃Si]H* + HfCp(NMe₂)₃ → [C₄H₁₀O₃Si]Hf(C₅H₅)(NMe₂)₂* + HNMe₂, where the inhibitor's group is in square brackets", "sort": "an attack at the inhibitor's own O–H", "lengths_at_its_top_Å": {"O–H, parting": 1.14, "H–N, forming": 1.35, "Hf–O, forming": 3.33}, "reaction_energy_with_the_by_product_in_the_gas_eV": {"r²SCAN+rVV10": -1.46, "rev-vdW-DF2": -1.32, "optB88-vdW": -1.64, "HSE06-D3(BJ)": -1.47, "ωB97M-V": -1.61, "spread": "0.32 eV (22%)"}, "vibrations": "calculated and estimated", "log10_prefactor_per_second_at_250_C": 11.2, "notes_on_the_results": {"doubts": ["The search met a form of the layer that lies 0.28 eV below the one that it was given, and its energies count from that."]}}, "other_reactions": [{"equation": "N–H* + HfCp(NMe₂)₃ → N–Hf(C₅H₅)(NMe₂)₂* + HNMe₂", "doubts": ["Some of these results are doubtful; see the notes after them."], "r²SCAN+rVV10": {"reaction_energy_with_the_by_product_in_the_gas_eV": 0.75}, "notes_on_the_results": {"doubts": ["Its saddle wasn't followed down to the reactants and the products.", "The search met a form of the layer that lies 0.21 eV below the one that it was given, and its energies count from that."]}}], "notes_on_the_results": {"doubts": ["The search met a form of the layer that lies 0.21 eV below the one that it was given, and its energies count from that."]}}}, "comparison": {"about": "These are calculated steps on ideal slabs, and no forecast of whether or where a film grows, even where the methods agree. A rule that we built on such steps called 22 of 50 published cases of selective deposition rightly (44%), where always saying “no selectivity” gets 25. What follows comes from the same states as the rates above. The precursor's uptake is how often an empty site gains it for at least a second. Where the bound molecule stays that long, every collision is assumed to count, less any that a calculated saddle before that state turns back. Otherwise it's the collisions times the chance of its likeliest reaction that leaves its central atom there. It has a range where a product can fall back or carry that atom off, or where the whole molecule, if it ignored its neighbours, would fill most sites but leaves within a second, as the further step that uses that state up takes a second or no time. Where r²SCAN+rVV10 has a by-product leave within that second, its calculated exit is the further step, and gives no range. By our own criterion the inhibitor stays where a lone molecule takes the layer's form within 100 s at 100 Pa, and then can't return to the gas within a second. A form that loses an H to a metal, or an acidic one to a bare metallic nitride's N or a metal's adsorbed O (whose hop to the metal is assumed), stays instead unless it's over 0.2 eV uphill in free energy, with that H adsorbed or gone as H₂ at 0.1 Pa, and always where we lack the H's energy. The layer is then taken to be complete, unless heat removes one of its molecules, or takes one over the top of a scission on a metal (other than a β hydrogen's), within a second, which may only thin it, and the precursor then has no rate. Nor has it where a form that wouldn't last crosses such a top, or loses one of two fragments other than H, sooner than it returns to the gas. Otherwise, where no form stays the surface is taken to be clean, though a few molecules may still break there, and where only another form does, whose layer wasn't calculated, the precursor has no rate. A layer is full by our own cut-off on what a further molecule gains, and a missing molecule's site is as it was before the inhibitor came. Further bonds, cross-links and reactions of a molecule's leftover ligands are left out, and only a few sorts of loss were searched. A form that has given off a by-product is assumed not to return, though on a hydroxylated oxide it might, by taking a neighbouring OH's proton.", "the_inhibitor's_fate": {"W(110)": {"r²SCAN+rVV10": ["stays", "stays", "stays"], "rev-vdW-DF2": ["stays", "stays", "stays"], "optB88-vdW": ["stays", "stays", "stays"]}, "Si₃N₄": {"r²SCAN+rVV10": ["stays", "stays", "stays"], "rev-vdW-DF2": ["stays", "stays", "stays"], "optB88-vdW": ["stays", "stays", "stays"], "HSE06-D3(BJ)": ["stays", "stays", "stays"], "ωB97M-V": ["stays", "stays", "stays"]}}, "log10_of_the_precursor's_uptake_on_W(110)_over_that_on_Si₃N₄": {"without the inhibitor": {"r²SCAN+rVV10": [2.6, 3.7, 4.4], "rev-vdW-DF2": [4.7, 5.4, 5.8], "optB88-vdW": [1.1, 2.4, 3.3], "spread": [3.6, 3.0, 2.5]}}, "at_250_C": {"the inhibitor": "By r²SCAN+rVV10, on W(110) the inhibitor stays, and on Si₃N₄ it stays. On W(110) each of its molecules keeps a reactive group on its Si, whose further reactions are left out. On W(110) no rate is given for the layer's loss by H₂O. On Si₃N₄ one more molecule would still lower the free energy, by about 0.7 eV, so a real layer may be denser, and may block better. On Si₃N₄ each of its molecules keeps a reactive group on its Si, whose further reactions are left out.", "without the inhibitor": "By r²SCAN+rVV10, on W(110) the precursor binds by 4.5 eV and stays, and is assumed to be taken up at every collision, which is an upper limit, as any barrier on its way in is left out. On W(110) its bound state already has a bond far longer than in the gas, and so is partly reacted. On Si₃N₄ the precursor is taken up by reacting (N–H* + HfCp(NMe₂)₃ → N–Hf(C₅H₅)(NMe₂)₂* + HNMe₂), at about 10^0 s⁻¹. On Si₃N₄ a reaction whose path wasn't found could be faster. Its calculated uptake is at least tenfold faster on W(110) by all 3 methods. It's over 1 s⁻¹ on both by r²SCAN+rVV10 and optB88-vdW."}}, "run_times": {"about": "Measured hours of all the calculations that this pair draws on, most of which other records share. A card is a GPU.", "programs": ["dft", "dft", "PET-MAD-S 1.6.0", "dft-python", "simple-dftd3 1.7"], "r²SCAN+rVV10": {"core_hours": 2645.19, "card_hours": 0.26}, "rev-vdW-DF2": {"core_hours": 308.45}, "optB88-vdW": {"core_hours": 305.27}, "HSE06-D3(BJ)": {"core_hours": 79.41, "card_hours": 0.08}, "ωB97M-V": {"core_hours": 275.12, "card_hours": 0.12}, "searches, and other runs": {"core_hours": 1436.95, "card_hours": 0.32}}}